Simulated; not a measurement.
{"formula": "Fe13Si2", "space_group": "P-1", "property": "electric field gradients and quadrupole couplings", "method": {"name": "r²SCAN", "program": "dft", "known_error": "In our tests on 74 crystals, none a known magnet or with a U, 83 quadrupole couplings lay typically 10% from the measured ones, but small ones can be far off, and in four salts with nearly degenerate d orbitals Fe's Mössbauer splittings were mostly 1.6 to 3 times too large."}, "notes": ["The gradients are for atoms at rest. Vzz is the tensor's principal value of largest size. A site's number counts its element's sites in the structure's order.", "The gradients are those of the magnetic state, whose order, uneven filling of the orbitals or slight distortion can give a site a gradient or an asymmetry that the structure's symmetry forbids. Where it makes a site's atoms differ, the largest is given.", "The remaining notes are on the crystal's structure and ground state.", "r²SCAN puts the magnetic metals Cr, Fe and Co too low in energy beside many of their compounds, so one that has been made can seem unstable, most of all where that element is among its competing phases.", "r²SCAN can give a metal moments that are too large, or that the real one lacks, and can choose the wrong order."], "caution": "Some of these results are doubtful; see the notes after them.", "values": {"sites": {"Fe1": {"Vzz_1e21_V_per_m2": 5.37, "asymmetry": 0.12, "Vzz_axis": "towards a neighbouring Si"}, "Fe2": {"Vzz_1e21_V_per_m2": 3.53, "asymmetry": 0.86, "Vzz_axis": "at 75° to its shortest bond (to Fe)"}, "Fe3": {"Vzz_1e21_V_per_m2": 2.59, "asymmetry": 0.55, "Vzz_axis": "at 25° to its shortest bond (to Si)"}, "Fe4": {"Vzz_1e21_V_per_m2": 1.97, "asymmetry": 0.32, "Vzz_axis": "at 60° to its shortest bond (to Fe)"}, "Fe5": {"Vzz_1e21_V_per_m2": 2.75, "asymmetry": 0.71, "Vzz_axis": "at 62° to its shortest bond (to Fe)"}, "Fe6": {"Vzz_1e21_V_per_m2": -4.32, "asymmetry": 0.57, "Vzz_axis": "at 34° to its shortest bond (to Fe)"}, "Fe7": {"Vzz_1e21_V_per_m2": 3.29, "asymmetry": 0.57, "Vzz_axis": "at 27° to its shortest bond (to Fe)"}, "Si": {"Vzz_1e21_V_per_m2": 0.68, "asymmetry": 0.15}}}, "structure": {"cell": {"a": 4.688, "b": 6.233, "c": 6.955, "alpha": 111.25, "beta": 104.33, "gamma": 102.17}, "sites": [["Fe", "1a", 0, 0, 0], ["Fe", "2i", 0.0657, 0.4617, 0.333], ["Fe", "2i", 0.1209, 0.9352, 0.6661], ["Fe", "2i", 0.2023, 0.3986, 0.0021], ["Fe", "2i", 0.2675, 0.8597, 0.3366], ["Fe", "2i", 0.335, 0.3404, 0.6668], ["Fe", "2i", 0.4011, 0.8033, 0.0059], ["Si", "2i", 0.4708, 0.2501, 0.3273]], "relaxed_in": "r²SCAN", "starting_structure": "a calculated one from the Alexandria database"}, "ground_state": {"method": "r²SCAN", "program": "dft", "energy_above_hull_meV_per_atom": 9, "magnetic_order": "ferromagnetic"}, "notes_on_the_results": {"notes": ["By Löwdin's projections, Fe1's d orbitals hold 6.83 electrons, and dxy + dx²−y² − (dxz + dyz)/2 − dz² is +0.16, with z along the axis of Vzz; Fe2's d orbitals hold 6.82 electrons, and dxy + dx²−y² − (dxz + dyz)/2 − dz² is +0.09, with z along the axis of Vzz; Fe6's d orbitals hold 6.80 electrons, and dxy + dx²−y² − (dxz + dyz)/2 − dz² is −0.11, with z along the axis of Vzz. These counts move charge from anions to cations, so they compare only between sites with like neighbours, and to about 0.03 electron. A positive imbalance makes Vzz more positive, but uneven p orbitals, which aren't counted, often outweigh it.", "At Si, a coarser mesh of k-points may change the gradient by up to a quarter, or by 0.04 × 10²¹ V/m² where it is small.", "Where the asymmetry is near 1, Vzz's sign and axis say little.", "The remaining notes are on the crystal's structure and ground state.", "The crystal lies 9 meV per atom above another structure of this formula, one built by analogy with a form of Fe₁₃Co₂, in space group C2/m."]}, "run_times": {"this_property": ["r²SCAN single point with electric field gradients, 2 runs (15 atoms, spin-polarised): 1.8 min (539 k-points) and 2.8 min (1,134 k-points) on 16 vCPUs (AMD EPYC).", "r²SCAN single point (15 atoms, 539 k-points, spin-polarised): 2.5 min on 16 vCPUs (AMD EPYC).", "Together these used 1.9 vCPU-hours."]}}